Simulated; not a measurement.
{"formula": "BaNb3Te3", "space_group": "P2_1/m", "property": "relaxed structure and formation energy", "method": {"name": "r²SCAN+rVV10", "program": "dft", "known_error": "On compounds with a large volume per atom in our tests, it missed measured formation enthalpies by 0.06 eV per atom and volumes by 1.7% on average. Its competing phases and elements may have used any of our builds. Put on one zero, their energies agreed within 0.13 meV per atom in nine of ten, but about one magnetic run in fifty ended in another state."}, "notes": ["A learned potential took the relaxation's first steps, and DFT finished it. No distortion of lower symmetry was looked for, except any that an order of spins or orbitals brings, so the crystal may be unstable against one.", "The values with spin–orbit coupling rest on a further run, with no atom moved and the spins started along c. All the others leave it out.", "The hull is built from a list of measured and predicted phases of these elements, in the same method. Most of those were relaxed by a learned potential and then loosely by DFT, which in a few left the potential's cell as it was.", "In our tests the cohesive energies of 22 transition metals missed by 0.4 eV per atom on average, and a compound carries its elements' errors in proportion.", "The states at the Fermi level are averaged over about 0.1 eV.", "A label such as Nb1 counts that element's sites, in the structure's order.", "The formation energy is relative to bcc Ba, bcc Nb and trigonal Te.", "Our list of phases has no other structure of this formula, so none was compared."], "caution": "Some of these results are doubtful; see the notes after them.", "values": {"formation_energy_eV_per_atom": -0.917, "energy_above_hull_meV_per_atom": 0, "cohesive_energy_eV_per_atom": 5.21, "band_gap_eV": 0.0, "states_at_fermi_level_per_eV_per_atom": 0.35, "unenhanced_sommerfeld_coefficient_mJ_per_K2_per_mol_of_atoms": 0.84, "density_g_per_cm3": 6.87, "volume_Å3_per_atom": 27.59, "magnetic_order": "antiferromagnetic", "kind_of_order_is_decided_in_this_method": false, "net_moment_μB_per_formula_unit": 0.0, "formation_energy_with_spin_orbit_eV_per_atom": -0.911, "band_gap_with_spin_orbit_eV": 0.0, "states_at_fermi_level_with_spin_orbit_per_eV_per_atom": 0.39, "dimensions_of_bonding": 3, "is_polar": false, "nearest_neighbours_Å": {"Nb–Nb": 2.66, "Nb–Te": 2.89, "Ba–Te": 3.53}, "neighbours": {"Ba": "9 Te at 3.53 to 3.81 Å", "Nb1": "6 Nb (1 at 2.66, 1 at 2.67 and 4 at 2.89 Å) and 4 Te (1 at 2.99, 1 at 3.00 and 2 at 3.11 Å)", "Nb2 and Nb3": "6 Nb at 2.66 to 3.09 Å and 4 Te at 2.89 to 2.91 Å", "Te1 and Te2": "4 Nb at 2.90 to 3.00 Å and 3 Ba at 3.57 to 3.81 Å", "Te3": "4 Nb (1 at 2.89, 1 at 2.91 and 2 at 3.11 Å) and 3 Ba (2 at 3.53 and 1 at 3.68 Å)"}, "shortest_distances_of_other_pairs_Å": {"Ba–Nb": 3.97}, "lowest_mixture_of_other_formulas": [{"formula": "Nb7Te6", "space_group": "P-1", "share_of_atoms": 0.619, "formation_energy_eV_per_atom": -0.485, "structure_is_from": "the Materials Project"}, {"formula": "BaTe", "space_group": "Fm-3m", "share_of_atoms": 0.286, "formation_energy_eV_per_atom": -2.114, "structure_is_from": "the Materials Project"}, {"formula": "Nb", "share_of_atoms": 0.095}], "energy_above_that_mixture_meV_per_atom": -13}, "structure": {"cell": {"a": 9.57, "b": 4.79, "c": 9.671, "beta": 119.37}, "sites": [["Ba", "2e", 0.1667, 0.25, 0.323], ["Nb", "2e", 0.3788, 0.25, 0.0294], ["Nb", "2e", 0.4587, 0.25, 0.8008], ["Nb", "2e", 0.6968, 0.25, 0.1611], ["Te", "2e", 0.1171, 0.25, 0.6907], ["Te", "2e", 0.5756, 0.25, 0.3843], ["Te", "2e", 0.8043, 0.25, 0.9293]], "relaxed_in": "r²SCAN+rVV10", "before_relaxation": {"source": "a guess, made by putting other elements into another crystal's structure, and relaxing or resizing it with learned potentials", "space_group": "P2_1/m", "cell": {"a": 9.602, "b": 4.776, "c": 9.76, "beta": 119.3}, "sites": [["Ba", "2e", 0.1671, 0.25, 0.3248], ["Nb", "2e", 0.3776, 0.25, 0.0295], ["Nb", "2e", 0.4602, 0.25, 0.8016], ["Nb", "2e", 0.6989, 0.25, 0.1599], ["Te", "2e", 0.1146, 0.25, 0.6893], ["Te", "2e", 0.5788, 0.25, 0.3867], ["Te", "2e", 0.8047, 0.25, 0.9288]]}}, "notes_on_the_results": {"notes": ["Through its 9 Te, Ba shares faces with 2 Ba and 3 Nb, edges with 6 Ba and 6 Nb, and corners with 15 Nb. Through its 4 Te, each Nb shares a face with 1 Ba, edges with 2 Ba and 4 Nb, and corners with 5 Ba and 4 Nb (Nb–Te–Nb 54 to 111°).", "The relaxed crystal is itself among the listed phases, one built by analogy with a form of KNb₃Te₃.", "The magnetic order is undecided, since the lowest states are too close to rank with confidence. DFT often gives a metal weak moments that the real one lacks, so this one's may not be real."]}, "run_times": {"relaxation_and_ground_state": ["The learned potential PET-MAD, first guess at the structure, which DFT may not use (14 atoms): 10 s on 4 vCPUs (Intel Xeon).", "r²SCAN+rVV10 single point, 30 runs: from 8 s (14 atoms, 96 k-points, light settings) to 59 s (28 atoms, 144 k-points, spin-polarised) on 16 vCPUs (AMD EPYC), summing to 15 min.", "r²SCAN+rVV10 relaxation (14 atoms, 120 k-points, spin-polarised, 8 steps): 50 s on 16 vCPUs (AMD EPYC).", "r²SCAN+rVV10 single point with band energies (28 atoms, 144 k-points, bands at 116 k-points, spin-polarised): 3.2 min on 16 vCPUs (AMD EPYC).", "r²SCAN+rVV10 single point with density of states (28 atoms, 30 k-points, 240-point k-mesh for the density of states, spin-polarised): 54 s on 16 vCPUs (AMD EPYC).", "r²SCAN+rVV10+SOC single point with density of states (28 atoms, 30 k-points, 240-point k-mesh for the density of states): 3.8 min on 16 vCPUs (AMD EPYC).", "Together these used 6.3 vCPU-hours."]}}